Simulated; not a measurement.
{"formula": "Sc2NiIrAl4", "space_group": "Amm2", "property": "surface energy and work function", "of": {"face": "(1 0 0)", "terminations": ["Al, with ScNi at 1.31 Å beneath it as cut", "Al, with ScIr at 1.41 Å beneath it as cut"]}, "method": {"name": "r²SCAN on a slab", "program": "dft", "known_error": "In our r²SCAN tests, work functions were 0.2 eV too low on average and up to 0.7 (37 faces of 16 crystals), and five elements' mean surface energies within 21% of measurement; compounds' are untested."}, "notes": ["The slab has no spin, so any moment that Ni would take up at the face is left out.", "The surface stress is rough: in our test on one face of a metal, it went from 0.8 to 1.9 N/m with the mesh and the thickness.", "The cut breaks 20.7 Sc–Al (2.96 to 3.01 Å), 15.5 Al–Al (2.90 to 2.91 Å), 5.2 Ir–Al (2.51 Å), 5.2 Ni–Al (2.43 Å) and 5.2 Sc–Sc (3.66 Å) bonds per nm², for the two new faces together.", "The slab's two sides differ, so its energy and stress are their means, and any pair of numbers is in the order of the terminations.", "The slab is bare and stoichiometric. A learned potential (PET-OMat) chose its cut and starting positions, from which r²SCAN relaxed it, with its middle held. A reconstruction may have been missed, and no other thickness was tried.", "The values leave out spin–orbit coupling."], "structure": {"cell": {"a": 6.84, "b": 4.047, "c": 9.549}, "sites": [["Sc", "2a", 0, 0, 0], ["Sc", "2b", 0.5, 0, 0.137], ["Ni", "2a", 0, 0, 0.276], ["Ir", "2b", 0.5, 0, 0.8544], ["Al", "4c", 0.191, 0, 0.7125], ["Al", "4c", 0.2945, 0, 0.4183]], "relaxed_in": "r²SCAN", "starting_structure": "a calculated one from the Open Quantum Materials Database", "slab": {"atoms": 16, "thickness_A": 13.7, "surface_cell": {"a": 4.05, "b": 5.19, "gamma": 67.0}}}, "values": {"mean_surface_energy_J_per_m2": 1.86, "work_function_eV": [4.18, 3.94], "mean_tensile_surface_stress_averaged_over_directions_N_per_m": 1.7, "outer_atoms_move_out_from_slab_middle_A": [{"Al": -0.06}, {"Al": -0.13}]}, "ground_state": {"method": "r²SCAN", "program": "dft", "energy_above_hull_meV_per_atom": 40, "magnetic_order": "none"}, "notes_on_the_results": {"notes": ["Another cut of this face gives 1.95 J/m², as the mean of its two sides."]}, "run_times": {"this_property": ["The learned potential PET-OMat, first guess at the structure, which DFT may not use (8 atoms): 10 s on 4 vCPUs (AMD EPYC).", "The learned potential PET-OMat, screening and relaxations of candidate slabs, 3 runs (at most 112 atoms): from 28 s (1 face) to 2.9 min (13 faces) on 16 vCPUs, summing to 4.0 min.", "r²SCAN relaxation in a fixed cell, 5 runs (cell with vacuum): from 25 s (16 atoms, 81 k-points, 4 steps) to 1.9 min (48 atoms, 27 k-points, 6 steps) on 16 vCPUs (Intel Xeon), summing to 5.1 min.", "r²SCAN single point, 10 runs: from 20 s (8 atoms, 1,568 k-points) to 2.2 min (48 atoms, 56 k-points, cell with vacuum) on 16 vCPUs, summing to 9.6 min.", "Together these used 5.0 vCPU-hours.", "These runs were for 5 cuts of its faces together."]}}